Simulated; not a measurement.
{"what": "Modifying a surface, as before an etch: added HCl, on hydroxylated monoclinic ZrO₂(-111), with 4.5 bridging OH per nm²", "coverage": "6 HCl molecules in the cell, which is 4.5 per nm², or 2 for each (1×1) cell of the unreconstructed face", "series": "The coverage changes, through 1, 2, 4, 6 and 8 in the cell.", "method": "Plane-wave PAW DFT in our DFT code, with a smooth cutoff centred on 570 eV, a Γ-centred 2×2 mesh, a dipole correction, and Gaussian smearing of 0.02 eV, extrapolated to zero. Slabs and gases were relaxed in r²SCAN+rVV10. RPBE, rev-vdW-DF2 and HSE06 are single points on the r²SCAN+rVV10 structures and lattice, and of those only rev-vdW-DF2 has dispersion. The cell keeps the untreated lattice, so a modified layer can be strained. Energies have no zero-point, thermal or spin–orbit terms, and none is a barrier. Each slab's energy had a search for lower electronic states, spin-polarised ones included (a lighter one in HSE06). Each gas is the lowest of a few shapes, in each functional's own lowest spin, which needn't be the measured ground state.", "starting_surface": "Zr₃₆H₁₂O₇₈, over 133.1 Å². The slab was cut from the bulk crystal, with 3 trilayers, of which the lowest is held. Water was split on it, at places that were sought with the learned potential PET-MAD and ranked in r²SCAN+rVV10. Its back has the same ending, which is held too. Every OH bridges two Zr, whereas half of those on the like face of HfO₂ are terminal, so the two differ in their sites as well as their cation.", "search": "Basin hopping with short anneals, on the learned potentials PET-MAD-XS and PET-MAD-S (1.6), which have no spin, tried 14,686 structures, with the added atoms on the surface, in its bonds and beneath it. From the lowest, 200 more were tried on another learned potential. The lowest structures on like materials, at a neighbouring coverage (after a further search) and with other added elements were also tried here, first on a learned potential. The surface's own atoms could move, but none was added or lost. A structure didn't count if a molecule had come off (but for a hydride that hydrogen bonds hold), if two like added atoms had bonded, if one lay among the held atoms, or if it stood over 6 Å above the starting top. DFT calculated 20 of them and relaxed 13, with PET-MAD-S choosing the optimiser's steps. The lowest in this cell needn't be the real surface's form, nor one that it can reach.", "known_errors": "This surface's values haven't been checked against measurements. On elemental metals, r²SCAN+rVV10 overbound 14 measured adatoms by a mean 12% of their bonds (0.41 eV), and RPBE erred by 5%. Against nine measured enthalpies of reactions among main-group gases, the bare electronic energies were off by a mean 2% (0.16 eV) in r²SCAN+rVV10, 8% in RPBE, 5% in rev-vdW-DF2 and 2% in HSE06. Against four of tungsten's fluorides, which also lack spin–orbit coupling, r²SCAN+rVV10 overbound by a mean 7% (0.9 eV). Removal energies haven't been checked against measurements, and aren't etch rates. They can jump by several eV between coverages, with how well the hole heals. Of about 1,600 whose remaining atoms another calculation also reached, a fifth were over 10% lower with the rest in its lowest known form. RPBE's removal energies can be far below the others'. In one test each on Si, TiN and HfO₂, relaxing the slabs in RPBE at its own volume raised them by 1, 5 and 19% (up to 0.65 eV), which closed under a fifth of that difference. A second search, twice as hard and from another seed, ended over 0.05 eV a cell above or below the first in 3 of 78 plain overlayers, and in 33 of 76 rebuilt layers. Those 33 differed by a median 3% of the mean reaction energy (0.04 eV), and four by over 10%. On the same structures and one k-point, VASP differed from our DFT code by a mean 0.7% in both 173 reaction energies (0.01 eV) and 100 removal energies (0.03 eV). Lower structures can still have been missed. A rebuilt layer's shift of levels depends on the structure that its search ended in, which all the methods share. In 76 such layers a second search moved it by a mean 22% (0.24 eV) in r²SCAN+rVV10, and by up to 2 eV, with a change of sign. It moved 78 plain overlayers' shifts by a mean 4%, and seven of those by 0.05 to 0.5 eV.", "lowest_structure_in_r²SCAN+rVV10": "Back bonds broken in the cell: 6 (6 of them to the starting surface's bridging OH, NHₓ or F). Added atoms that lie beneath a neighbour, other than H on N, O or a halogen: 0. Still whole: 0 of the 6 HCl. New bonds among the surface's own atoms: 3 Zr–O. Formed, and still on the surface: 3 H₂O (3 bonded to an atom of the surface).", "reaction_energies_eV (negative is downhill)": [{"reaction": "HCl(g) → HCl(surface, split or whole)", "mean_from_the_starting_surface": {"r²SCAN+rVV10": -1.62, "RPBE": -0.86, "rev-vdW-DF2": -1.41, "HSE06": -1.38}, "methods_on_its_sign": "they agree", "mean_from_4_to_6_in_the_cell": {"r²SCAN+rVV10": -1.29, "RPBE": -0.41, "rev-vdW-DF2": -1.07, "HSE06": -1.01}}], "taking_off_an_atom": {"about": "The energy to take one atom of the surface into the gas, alone or with ligands from within 5 Å. PET-MAD-S ranked up to 12 unlike atoms that have enough within that reach, mostly with only their own and the nearest others, and DFT relaxed what the easiest of those left behind. That had no further search, so each value is an upper bound on its reaction's energy in this cell. A lone atom was taken from a modified site. Bonds and moves are net changes, since a like atom can drop into the hole. Only these products were tried.", "from_this_surface": [{"leaves_as": "ZrCl₄(g)", "its_unpaired_electrons_in_r²SCAN+rVV10": 0, "energy_eV": {"r²SCAN+rVV10": 7.87, "RPBE": 3.43, "rev-vdW-DF2": 6.9, "HSE06": 6.13}, "methods_on_the_sign": "they agree", "bonds_cut": {"Zr–O": 7, "Zr–Cl": 4}, "its_ligands": "It had none of its 4 ligands, and took 4 from other atoms.", "atoms_tried": 1, "largest_move_of_the_rest_Å": 1.65}, {"leaves_as": "H₂O(g)", "its_unpaired_electrons_in_r²SCAN+rVV10": 0, "energy_eV": {"r²SCAN+rVV10": 1.28, "RPBE": 0.5, "rev-vdW-DF2": 1.07, "HSE06": 1.03}, "methods_on_the_sign": "they agree", "bonds_cut": {"Zr–O": 2, "O–H": 1}, "net_bonds_gained_by_the_rest": {"Zr–Cl": 1}, "its_ligands": "It had 1 of its 2 ligands, and took 1 from other atoms.", "atoms_tried": 9, "largest_move_of_the_rest_Å": 2.55}]}, "the_modified_layer": {"about": "All in r²SCAN+rVV10, as means over each group. For the surface's own atoms, two numbers are the values before and after the modification. Bonds are judged by distance. A back bond joins two of the starting surface's atoms, other than H and terminal groups, and counts as broken once it's 25% longer or another atom has gone into it. ICOHP (more negative for a stronger covalent bond, and not a bond energy) and the bond order ICOBI come from our DFT code's own, still provisional projection, and compare only between bonds of the same elements. Bader's charges are left out where their basins are in doubt. Löwdin's depend on the projection, and show only trends.", "added_atoms": [{"atoms": "6 Cl, bonded to 1 Zr", "height_over_those_Å": 2.5, "Bader_charge_e": -0.69, "Löwdin_charge_e": -0.43, "Cl–Zr": {"length_Å": 2.524, "ICOHP_eV": -3.84, "ICOBI": 0.65}}, {"atoms": "6 H, bonded to 1 O", "height_over_those_Å": 0.65, "Bader_charge_e": 0.63, "Löwdin_charge_e": 0.41, "H–O": {"length_Å": 0.978, "ICOHP_eV": -8.97, "ICOBI": 0.73}}], "lowest_and_highest_added_atom_over_the_starting_top_Å": [-0.31, 0.85], "mean_distance_to_the_nearest_like_added_atom_Å": {"Cl": 3.58, "H": 3.07}, "the_surface's_atoms": [{"atoms": "6 O, bonded to 1 H of the added atoms", "rise_Å": 0.52, "Bader_charge_e": [-1.28, -1.29], "change_of_Löwdin_charge_e": 0.05, "back_bonds_an_atom": {"before": 2.5, "kept": 1.5, "broken": 1.0, "new": {"Zr": 0.5}}, "kept_back_bonds": {"to": "Zr", "length_Å": [2.139, 2.275], "ICOHP_eV": [-4.36, -2.93], "ICOBI": [0.599, 0.353]}}, {"atoms": "6 Zr, bonded to 1 Cl of the added atoms", "rise_Å": 0.01, "Bader_charge_e": [2.69, 2.66], "change_of_Löwdin_charge_e": -0.1, "back_bonds_an_atom": {"before": 7.0, "kept": 6.0, "broken": 1.0}, "kept_back_bonds": {"to": "O", "length_Å": [2.177, 2.16], "ICOHP_eV": [-3.93, -4.01], "ICOBI": [0.527, 0.511]}}], "broken_back_bonds_in_the_cell": 6}, "levels_eV": {"about": "The edges are the highest filled and lowest empty levels on the mesh, from the vacuum over the top face. The whole slab's are often states of its untreated back. They are a thin slab's, which may be surface states, and aren't the bulk's ionisation energy or electron affinity.", "edges": {"r²SCAN+rVV10": {"before": {"whole_slab": [-6.5, -2.13]}, "after": {"whole_slab": [-7.7, -3.8]}}, "HSE06": {"before": {"whole_slab": [-7.2, -1.72]}, "after": {"whole_slab": [-8.3, -3.44]}}}, "rise_of_the_vacuum_level_over_the_held_atoms'_potential": {"r²SCAN+rVV10": 1.62, "RPBE": 1.6, "rev-vdW-DF2": 1.49, "HSE06": 1.68}}, "other_structures": {"others_that_r²SCAN+rVV10_relaxed_to_within_0.01_to_0.2_eV_a_cell": 4, "some_with_other_sites_or_bonds (which needn't be the next lowest)": [{"r²SCAN+rVV10_energy_above_this_one_eV_a_cell": 2.4, "added_atoms": "6 Cl bonded to 1 Zr; 6 H bonded to 1 O. Broken bonds of the surface's own: 0. New ones: 3."}]}, "structure": {"about": "Relaxed in r²SCAN+rVV10, in Cartesian Å, and without its 81 deepest atoms.", "cell": [[11.97, 0.0, 0.0], [-4.981, 11.115, 0.0], [0.0, 0.0, 30.0]], "added": ["Cl 4.04 0.09 13.28", "Cl -1.61 3.80 13.28", "Cl 4.71 7.50 13.28", "H 4.35 2.34 13.06", "H 5.02 9.74 13.06", "H -1.29 6.03 13.06", "Cl -3.84 9.15 12.86", "Cl 7.47 1.74 12.86", "Cl 1.82 5.44 12.86", "H -1.58 8.95 12.12", "H 9.73 1.54 12.12", "H 4.07 5.25 12.12"], "others": ["H 0.07 6.74 12.99", "H 6.39 10.44 12.99", "H 5.72 3.03 12.99", "O -0.87 6.85 12.73", "O 5.45 10.56 12.73", "O 4.79 3.15 12.73", "H 7.16 6.69 12.48", "H 1.51 10.40 12.48", "H 0.85 3.00 12.47", "O 0.54 2.69 11.61", "O 1.21 10.10 11.61", "O 6.86 6.39 11.61", "O -1.54 9.02 11.15", "O 9.76 1.61 11.15", "O 4.11 5.31 11.15", "O 3.27 1.74 11.00", "O 3.94 9.15 11.00", "O -2.38 5.44 11.00", "Zr -0.58 11.05 10.79", "Zr -1.25 3.64 10.79", "Zr 5.07 7.35 10.79", "O 0.91 7.53 10.47", "O 0.24 0.12 10.47", "O 6.56 3.83 10.47", "Zr -1.12 6.95 10.43", "Zr 5.20 10.65 10.43", "Zr 4.53 3.24 10.43", "O 6.35 8.86 10.36", "O 5.68 1.45 10.35", "O 0.03 5.15 10.35", "Zr -3.67 9.43 10.35", "Zr 7.63 2.02 10.35", "Zr 1.98 5.73 10.35", "Zr 2.14 9.11 10.03", "Zr 1.47 1.70 10.03", "Zr 7.79 5.41 10.03", "O -3.14 7.51 9.68", "O 8.16 0.10 9.68", "O 2.51 3.81 9.68", "O -2.38 10.92 9.53", "O 8.92 3.51 9.53", "O 3.27 7.21 9.53", "O 0.38 10.02 9.21", "O 6.03 6.32 9.21", "O -0.29 2.61 9.21"]}, "second_search": {"method": "A random sample of series was searched again, twice as hard and from another seed, with the same DFT. The rest of this record is the first search's.", "lowest_structure_in_r²SCAN+rVV10": "Back bonds broken in the cell: 6 (6 of them to the starting surface's bridging OH, NHₓ or F). Added atoms that lie beneath a neighbour, other than H on N, O or a halogen: 0. Still whole: 0 of the 6 HCl. New bonds among the surface's own atoms: 3 Zr–O. Formed, and still on the surface: 3 H₂O (3 bonded to an atom of the surface).", "mean_energy_of HCl(g) → HCl(surface, split or whole), eV": {"r²SCAN+rVV10": -1.62, "RPBE": -0.86, "rev-vdW-DF2": -1.41}, "rise_of_the_vacuum_level_eV": {"r²SCAN+rVV10": 1.61, "RPBE": 1.59, "rev-vdW-DF2": 1.49}}, "run_times": ["r²SCAN+rVV10 relaxation of the starting surface in our DFT code, with other functionals' single points (126 atoms): 609 s on 16 vCPUs (AMD EPYC).", "r²SCAN+rVV10 relaxations of a gas in our DFT code, with other functionals' single points, 3 runs (2 to 5 atoms): 182 to 800 s each on 8 vCPUs (AMD EPYC).", "relaxations with the treatment undone, on the learned potential PET-MAD-S (1.6): 94 s on 16 vCPUs (AMD EPYC).", "HSE06 single points in our DFT code, from r²SCAN+rVV10's states, 2 runs (126 to 138 atoms): 54 to 120 s each on one H200.", "basin hopping on the learned potentials PET-MAD-XS and PET-MAD-S (1.6), 5 runs (138 atoms): 2,734 to 5,560 s each on 16 vCPUs (AMD EPYC, Intel Xeon).", "random changes to structures, with no calculation, 2 runs: 9 to 11 s each on 4 vCPUs (AMD EPYC).", "relaxations with a learned potential, and not DFT, 6 runs (138 atoms): 1 to 33 s each on one shared H100.", "r²SCAN+rVV10 relaxations of a coverage's candidates in our DFT code, with other functionals' single points, 2 runs (138 atoms): 2,134 to 2,333 s each on 16 vCPUs (AMD EPYC).", "r²SCAN+rVV10 relaxations of the surfaces that products leave behind, in our DFT code, with other functionals' single points (135 atoms): 1,219 s on 16 vCPUs (AMD EPYC)."]}